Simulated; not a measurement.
{"subject": "Segregation of Ru in place of Al to the Σ5 (210)[001] symmetric tilt boundary of RuAl (CsCl type)", "series": ["Guests in place of Al at the Σ5 (210)[001] symmetric tilt boundary of RuAl (CsCl type), in which the guest changes", "Ru in place of Al at the grain boundaries of RuAl (CsCl type), in which the boundary changes"], "method": "Plane-wave PAW r²SCAN, at a cutoff of 450 eV, with no spin–orbit coupling, zero-point energy or entropy. The periodic cell has 204 sites and one guest for every 1.19 nm² of the boundary, 8.9 Å from its images. Its size is fixed, and its second boundary, whose atoms are held, is 11.6 Å away. The learned potential PET-MAD proposed forms at the boundary from 58 starts. r²SCAN relaxed 7 of those forms, mostly the likeliest to be lowest. The perfect crystal, in a cell of 128 sites, was searched likewise. A guest beside a vacancy wasn't tried, and a large one may lie lower there. Relaxations ran to 0.015 eV/Å, looser than the program's default, on 3 k-points with a Gaussian smearing of 0.25 eV. Each energy is a single point on 20 k-points, at a smearing of 0.15 eV, with a search for lower electronic states, extrapolated to no smearing. In those the program solves a few k-points and interpolates to the rest, which isn't its default, and the search's trials take a coarser mesh. The other cells' meshes are about as dense. The other methods are such single points on r²SCAN's lowest structures, scaled to their own volume of RuAl: PBEsol (360 eV, lengths × 0.9975) and RPBE (360 eV, lengths × 1.0131). Neighbours are an element's atoms up to 1.25 times as far as its nearest. A Bader charge is left out where the program warned that the basins are ill-defined. A segregation energy is a form's energy less that of the guest's lowest form in the perfect crystal, so a negative one means that the boundary binds it. Whether the guest would dissolve or precipitate isn't tested.", "known_errors": "In our tests on 6 cases in conducting compounds, twice the area moved the lowest segregation energy by 0.03 eV on average (3% of the mean size, and at most 0.05 eV), and the change in the work of separation by 0.02 eV on average (2% of the mean size, and at most 0.03 eV). Harder searches on other potentials found a form over 0.05 eV lower, in the bulk or at the boundary, in 1 of 20 random cases, and on the faces in 1 of 20. The wider cells were of NiAl, RuAl and TiN, the searches were in those, ZrN and TaN, and neither had a silicide or an antisite.", "lab_check": "Too few measurements could be compared to pass or fail our segregation energies in conducting compounds. Against the only one, a loosely measured free energy in NiAl, r²SCAN bound the guest too strongly, by 438% of the measured size.", "clean_boundary": {"method": "r²SCAN", "crystal": "CsCl type", "sigma": 5, "disorientation_deg": 36.87, "energy_J_m2": 1.198, "excess_volume_A": 0.22, "work_of_separation_J_m2": 3.83, "roomiest_hole_radius_A": 2.08, "roomiest_hole_radius_in_the_bulk_A": 1.67, "repeat_in_coincidence_cells": 2, "found_by": "A search of 1,671 trials on interatomic potentials, ranked by the learned PET-MAD, varied the grains' slide, the boundary's number of atoms and its repeat, at the crystal's composition. r²SCAN relaxed the lowest candidates, and this is the lowest of those that ended soundly, or the simplest that ties with it."}, "in_the_perfect_crystal": [{"form": "in place of Al", "r²SCAN": {"site_without_the_guest": {"neighbours": "8 Ru at a mean 2.58 Å and 6 Al at a mean 2.98 Å", "Voronoi_volume_A3": 13.3}, "guest_to_neighbours_A": {"Ru": [2.59, 2.59, 2.59, 2.59, 2.59, 2.59, 2.6, 2.6], "Al": [2.99, 2.99, 2.99, 2.99, 2.99, 2.99]}, "guest_Voronoi_volume_A3": 13.4, "largest_move_of_the_host_A": 0.03, "guest_Bader_charge_e": 0.07, "guest_Hirshfeld_moment_muB": 1.43}, "PBEsol": {"guest_Hirshfeld_moment_muB": 1.18}, "RPBE": {"guest_Hirshfeld_moment_muB": 1.3}}], "at_the_boundary": [{"form": "in place of Al, 1.9 Å from the plane (the roomiest site)", "such_places_per_nm2": 2.51, "r²SCAN": {"site_without_the_guest": {"neighbours": "9 Ru at a mean 2.70 Å and 5 Al at a mean 3.03 Å", "Voronoi_volume_A3": 14.4}, "guest_to_neighbours_A": {"Ru": [2.56, 2.57, 2.59, 2.69, 2.69, 2.69, 2.69, 2.85, 2.85], "Al": [2.76, 2.95, 2.96, 3.2, 3.28]}, "guest_Voronoi_volume_A3": 14.2, "largest_move_of_the_host_A": 0.14, "guest_Bader_charge_e": -0.05, "guest_Hirshfeld_moment_muB": 0.76, "segregation_energy_eV": -0.53}, "PBEsol": {"guest_Hirshfeld_moment_muB": 0.0}, "RPBE": {"guest_Hirshfeld_moment_muB": 0.27}}, {"form": "in place of Al, 1.0 Å from the plane", "such_places_per_nm2": 2.51, "r²SCAN": {"site_without_the_guest": {"neighbours": "6 Ru at a mean 2.59 Å and 6 Al at a mean 2.86 Å", "Voronoi_volume_A3": 14.3}, "guest_to_neighbours_A": {"Al": [2.45, 2.65, 2.92, 2.96, 2.96], "Ru": [2.57, 2.58, 2.58, 2.58, 2.85, 2.85]}, "guest_Voronoi_volume_A3": 14.7, "largest_move_of_the_host_A": 0.15, "guest_Bader_charge_e": -0.57, "guest_Hirshfeld_moment_muB": 0.76, "segregation_energy_eV": 0.0}}, {"form": "in place of Al, 2.7 Å from the plane", "such_places_per_nm2": 2.51, "r²SCAN": {"site_without_the_guest": {"neighbours": "8 Ru at a mean 2.71 Å and 6 Al at a mean 2.92 Å", "Voronoi_volume_A3": 14.1}, "guest_to_neighbours_A": {"Ru": [2.56, 2.56, 2.58, 2.58, 2.64, 2.64, 3.14, 3.14], "Al": [2.64, 2.76, 2.99, 2.99, 3.05, 3.09]}, "guest_Voronoi_volume_A3": 14.3, "largest_move_of_the_host_A": 0.08, "guest_Hirshfeld_moment_muB": 1.15, "segregation_energy_eV": 0.05}}, {"form": "in place of Al, 2.1 Å from the plane", "such_places_per_nm2": 2.51, "r²SCAN": {"site_without_the_guest": {"neighbours": "8 Ru at a mean 2.64 Å and 6 Al at a mean 2.94 Å", "Voronoi_volume_A3": 13.7}, "guest_to_neighbours_A": {"Ru": [2.56, 2.56, 2.59, 2.59, 2.64, 2.65, 2.85, 2.86], "Al": [2.74, 2.78, 2.98, 2.98, 3.05, 3.13]}, "guest_Voronoi_volume_A3": 13.9, "largest_move_of_the_host_A": 0.06, "guest_Hirshfeld_moment_muB": 1.4, "segregation_energy_eV": 0.07}}, {"form": "in place of Al, 1.6 Å from the plane", "such_places_per_nm2": 2.51, "r²SCAN": {"site_without_the_guest": {"neighbours": "7 Ru at a mean 2.52 Å and 5 Al at a mean 2.97 Å", "Voronoi_volume_A3": 13.3}, "guest_to_neighbours_A": {"Ru": [2.38, 2.52, 2.52, 2.58, 2.58, 2.62, 2.62], "Al": [2.89, 2.94, 2.99, 2.99, 3.07]}, "guest_Voronoi_volume_A3": 13.8, "largest_move_of_the_host_A": 0.13, "guest_Bader_charge_e": -0.07, "guest_Hirshfeld_moment_muB": 1.01, "segregation_energy_eV": 0.41}}, {"form": "in place of Al, 1.6 Å from the plane", "such_places_per_nm2": 2.51, "r²SCAN": {"site_without_the_guest": {"neighbours": "6 Ru at a mean 2.54 Å and 6 Al at a mean 2.90 Å", "Voronoi_volume_A3": 13.9}, "guest_to_neighbours_A": {"Al": [2.51, 2.91, 2.91, 2.92, 2.98, 2.99], "Ru": [2.55, 2.55, 2.59, 2.59, 2.66, 2.67]}, "guest_Voronoi_volume_A3": 14.4, "largest_move_of_the_host_A": 0.16, "guest_Hirshfeld_moment_muB": 0.86, "segregation_energy_eV": 0.42}}, {"form": "in place of Al, 0.3 Å from the plane (the tightest site)", "such_places_per_nm2": 2.51, "r²SCAN": {"site_without_the_guest": {"neighbours": "6 Ru at a mean 2.45 Å and 6 Al at a mean 2.90 Å", "Voronoi_volume_A3": 12.8}, "guest_off_that_site_A": 0.35, "guest_to_neighbours_A": {"Ru": [2.48, 2.48, 2.48, 2.48, 2.73, 2.73], "Al": [2.59, 2.78, 2.85, 2.88, 2.89, 2.93]}, "guest_Voronoi_volume_A3": 13.7, "largest_move_of_the_host_A": 0.21, "guest_Hirshfeld_moment_muB": 0.51, "segregation_energy_eV": 0.68}}], "lowest_form": {"segregation_energy_eV": {"r²SCAN": -0.53, "PBEsol": -0.83, "RPBE": -0.65}, "agreement": "The methods agree on the sign. In r²SCAN, PBEsol and RPBE the boundary binds the guest. They span 0.30 eV, or 36% of the largest."}, "cohesion": {"method": "The cell is parted at the weakest cut that was found for the clean boundary (others may be as weak) by 13 Å of vacuum, with a dipole correction, and relaxed. The change in the work of separation is the guest's energy on the faces less that in its lowest form at the boundary (Rice and Wang's measure), so a positive one strengthens it and a negative one embrittles it. This is ideal brittle parting, with no plasticity, and it matters only as far as the guest gathers there. r²SCAN relaxed 6 of the potential's forms on the faces.", "lab_check": "Too few measurements could be compared to pass or fail our changes to cohesion in conducting compounds. r²SCAN had the right sign for 0 of 2 guests that mechanical tests find to strengthen NiAl's boundaries, or for 2 of 2 with the guest left where the cut finds it. No other compound was checked.", "doubts": ["Some of these results are doubtful; see the notes after them."], "with_the_guest_in_its_lowest_form_on_or_just_under_either_face": {"form": "in place of Al, 2.5 Å beneath the outermost plane of a face that ends in Al", "r²SCAN": {"site_without_the_guest": {"neighbours": "8 Ru at a mean 2.60 Å and 6 Al at a mean 2.94 Å", "Voronoi_volume_A3": 13.2}, "guest_to_neighbours_A": {"Ru": [2.58, 2.58, 2.59, 2.59, 2.62, 2.62, 2.65, 2.65], "Al": [2.75, 2.93, 2.96, 2.99, 2.99, 3.09]}, "guest_Voronoi_volume_A3": 13.4, "largest_move_of_the_host_A": 0.06, "guest_Bader_charge_e": 0.05, "guest_Hirshfeld_moment_muB": 1.44, "change_in_work_function_eV": 0.03, "segregation_energy_eV": 0.0}, "PBEsol": {"guest_Hirshfeld_moment_muB": 1.23}, "RPBE": {"guest_Hirshfeld_moment_muB": 1.33}, "change_in_work_of_separation_eV_per_guest": {"r²SCAN": 0.53, "PBEsol": 0.81, "RPBE": 0.65}, "at_this_coverage": {"r²SCAN": {"J_m2": 0.07, "percent_of_the_clean_work": 1.9}}, "agreement": "The methods agree on the sign. In r²SCAN, PBEsol and RPBE it raises the work of separation of the boundary. They span 0.28 eV, or 35% of the largest."}, "with_the_guest_left_where_that_cut_finds_it": "That cut misses the guest, which stays 2.5 Å under a face.", "notes_on_the_results": {"doubts": ["In r²SCAN, on the faces, the cell without the guest is magnetic, which may be an artefact."]}}, "structure": {"about": "The lowest form at the boundary, relaxed in r²SCAN, in Å, from the guest outwards. The boundary is normal to z.", "cell": [[8.949, 0.0, 0.0], [0.0, 13.341, 0.0], [0.0, 0.0, 23.119]], "atoms": "Ru 0.00 0.00 0.00; Ru -1.50 -1.87 -0.91; Ru 1.50 -1.87 -0.91; Ru 0.00 -2.35 1.08; Ru -1.48 0.76 -2.11; Ru 1.48 0.76 -2.11; Ru -1.49 2.20 0.38; Ru 1.50 2.20 0.38; Al 0.00 1.67 2.20; Ru -1.48 -0.31 2.42; Ru 1.49 -0.31 2.42; Al -2.95 0.07 0.01; Al 2.96 0.07 0.01; Al 0.00 -1.14 -2.99; Al 0.00 2.85 -1.63; Ru -3.01 -2.44 1.09; Ru 3.02 -2.44 1.09; Al -2.99 1.70 2.22; Al 2.99 1.70 2.22; Al 0.00 -2.12 3.53; Al 0.00 -3.84 -1.72; Al 0.00 4.25 0.93; Al -2.98 -1.14 -2.99; Al 2.98 -1.14 -2.99; Al 0.00 1.47 -4.16; Al -2.98 2.84 -1.63; Al 2.98 2.84 -1.63; Al 0.00 0.48 4.61; Ru -1.48 -4.41 0.29; Ru 1.49 -4.41 0.29; Ru -1.49 2.53 3.94; Ru 1.49 2.53 3.94; Ru -4.47 -1.86 -0.90; Ru -4.47 2.20 0.38; Ru -4.47 0.75 -2.12; Ru -1.49 -3.13 -3.62; Ru 1.49 -3.13 -3.62; Al -2.98 -2.10 3.51; Al 2.98 -2.10 3.51; Ru -4.47 -0.30 2.45; Ru -1.49 4.87 -0.93; Al -2.99 -3.85 -1.72; Ru 1.49 4.87 -0.93; Al 3.00 -3.85 -1.72; Ru -1.49 -0.46 -4.95; Ru 1.50 -0.46 -4.95; Ru -1.49 3.48 -3.59; Ru 1.49 3.49 -3.59; Al -3.00 4.27 0.93; Al 3.00 4.27 0.93; Al -3.00 1.48 -4.17; Al 3.00 1.48 -4.17; Al 0.00 -5.08 2.13; Al -2.98 0.49 4.62; Al 2.98 0.48 4.62; Ru -1.49 -1.47 5.36; Ru 1.49 -1.47 5.36; Al 0.00 4.58 3.53; Ru -1.49 -4.19 3.88; Ru 1.49 -4.19 3.88; Al 0.00 -2.44 -5.62; Al -2.97 -5.08 2.13; Al 2.98 -5.08 2.13; Al 0.00 5.51 -2.97; Ru -4.47 -4.45 0.28; Ru -1.49 -5.85 -2.23; Ru 1.49 -5.85 -2.23; Ru -4.47 2.53 3.96; Al -2.98 4.58 3.52; Al 2.98 4.58 3.52; Al 0.00 -6.54 -0.21; Ru -4.47 -3.13 -3.63; Al 0.00 -5.18 -4.22; Ru -4.47 4.88 -0.95; Ru -4.47 -0.47 -4.96; Ru -1.49 6.18 2.09; Ru 1.49 6.18 2.09; Ru -4.47 3.50 -3.58; Ru -1.49 2.16 -6.21; Ru 1.49 2.16 -6.21; Al 0.00 3.21 5.99; Al -2.98 -2.44 -5.62; Al 2.98 -2.44 -5.62; Ru -1.49 1.21 6.60; Ru 1.49 1.21 6.60; Al 0.00 -3.50 5.95; Al -2.97 5.51 -2.97; Al 2.98 5.51 -2.97; Al 0.00 0.22 -6.93; Al 0.00 4.19 -5.57; Ru -4.47 -1.47 5.35; Al -2.97 -6.54 -0.21; Al 2.97 -6.54 -0.21; Ru -4.47 -4.17 3.86; Al -2.98 -5.18 -4.23; Al 2.98 -5.18 -4.23; Al 0.00 -0.76 7.34; Al -2.98 3.21 5.99; Al 2.98 3.21 5.99; Al -2.98 -3.50 5.95; Al 2.99 -3.50 5.95; Al -2.98 0.22 -6.94; Al 2.98 0.22 -6.94; Al -2.98 4.19 -5.57; Al 2.99 4.19 -5.57; Ru -1.49 5.24 5.36; Ru 1.49 5.24 5.36; Ru -4.47 -5.86 -2.24; Al 0.00 -6.17 4.62; Ru -1.49 -4.47 -6.21; Ru 1.49 -4.47 -6.21; Ru -4.47 6.19 2.10; Al -2.98 -0.76 7.34; Ru -4.47 2.16 -6.22; Al 2.98 -0.76 7.34; Ru -1.49 -1.75 -7.69; Ru 1.49 -1.75 -7.69; Ru -4.47 1.21 6.60; Ru -1.49 6.19 -4.96; Ru 1.49 6.19 -4.96; Al -2.99 -6.16 4.62; Al 2.99 -6.16 4.62; Al 0.00 2.82 -8.04; Ru -1.49 -2.80 7.94; Ru 1.49 -2.81 7.94; Ru -1.49 -5.47 6.61; Ru 1.49 -5.47 6.61; Ru -4.47 5.24 5.36; Al 0.00 1.88 8.59; Ru -4.47 -4.47 -6.21; Al 0.00 -3.83 -8.05; Ru -1.49 3.91 7.97; Ru 1.49 3.91 7.97; Al -2.98 2.82 -8.04; Al 2.98 2.82 -8.04; Ru -4.47 -1.75 -7.69; Ru -4.47 6.19 -4.96; Ru -1.49 4.87 -7.62; Ru 1.49 4.87 -7.62; Al -2.98 1.88 8.59; Al 2.98 1.88 8.59; Al -2.98 -3.83 -8.05; Al 2.98 -3.83 -8.05; Ru -1.49 -0.09 9.33; Ru 1.49 -0.09 9.33; Al 0.00 -6.42 -6.96; Al 0.00 -0.85 -9.43; Al 0.00 5.93 7.41; Ru -4.47 -2.81 7.94; Ru -4.47 -5.47 6.61; Ru -1.49 1.23 -9.48; Ru 1.49 1.23 -9.48; Al 0.00 -4.79 8.59; Al -2.98 -6.42 -6.96; Al 2.98 -6.42 -6.96; Al -2.98 -0.85 -9.43; Al 2.98 -0.85 -9.43; Ru -4.47 3.91 7.97; Al -2.98 5.93 7.41; Al 2.98 5.93 7.41; Al 0.00 -2.12 9.85; Ru -4.47 4.87 -7.62; Al -2.98 -4.79 8.59; Al 2.98 -4.79 8.59; Ru -4.47 -0.09 9.33; Al -2.98 -2.12 9.86; Al 2.98 -2.12 9.86; Ru -4.47 1.23 -9.48; Ru -1.49 -5.63 -9.14; Ru 1.49 -5.63 -9.14; Al 0.00 4.56 9.93; Al 0.00 5.72 -9.35; Ru 0.00 -3.45 -10.45; Ru -1.49 2.53 10.62; Ru 1.49 2.54 10.62; Al 0.00 3.15 -10.64; Al -2.98 4.56 9.93; Al 2.98 4.56 9.93; Al -2.98 5.72 -9.35; Al 2.98 5.72 -9.35; Al 0.00 0.62 11.35; Ru -2.98 -3.45 -10.45; Ru 2.98 -3.45 -10.45; Ru -1.49 -1.48 -11.28; Ru 1.49 -1.48 -11.28; Al -2.98 3.15 -10.64; Al 2.98 3.15 -10.64; Ru -1.49 -4.09 10.69; Ru 1.49 -4.09 10.69; Ru -4.47 -5.63 -9.14; Ru 1.49 6.65 9.44; Ru -1.49 6.65 9.44; Al -2.98 0.62 11.35; Al 2.98 0.62 11.35; Ru -4.47 2.53 10.61; Ru -4.47 -1.48 -11.28; Ru -4.47 -4.08 10.69; Ru -4.47 6.64 9.44; Ru -1.49 5.20 -11.18; Ru 1.49 5.20 -11.18; Al 0.00 -6.01 -11.54; Ru -4.47 5.20 -11.18; Al -2.98 -6.01 -11.54; Al 2.98 -6.01 -11.54"}, "run_times": ["relaxations with the learned potential PET-MAD, which propose the guest's sites, 3 runs (128 to 204 atoms): 39 to 519 s each on 16 vCPUs (AMD EPYC).", "r²SCAN relaxation, 12 runs (128 to 204 atoms): 93 to 527 s each on 8 vCPUs (AMD EPYC, Intel Xeon).", "r²SCAN single point, with a search for lower electronic states, in the DFT code, 2 runs (128 to 204 atoms): 162 to 933 s each on 16 vCPUs (AMD EPYC).", "r²SCAN single point, with a search for lower electronic states, in the DFT code, 19 runs (128 to 204 atoms): 31 to 294 s each on one H200.", "PBEsol stresses of the perfect crystal, for its lattice, in the DFT code (2 atoms): 5 s on 16 vCPUs (AMD EPYC).", "PBEsol single point, with a search for lower electronic states, in the DFT code, 6 runs (128 to 204 atoms): 16 to 41 s each on one H200.", "RPBE stresses of the perfect crystal, for its lattice, in the DFT code (2 atoms): 5 s on 16 vCPUs (AMD EPYC).", "RPBE single point, with a search for lower electronic states, in the DFT code, 5 runs (128 to 204 atoms): 16 to 46 s each on one H200.", "RPBE single point, with a search for lower electronic states, in the DFT code (128 atoms): 21 s on one H100.", "r²SCAN single point, with a search for lower electronic states, in the DFT code, in which at least one calculation stopped for want of memory, 7 runs (204 atoms): 869 to 1,460 s each on 16 vCPUs (AMD EPYC, Intel Xeon).", "r²SCAN relaxation, 7 runs (204 atoms): 418 to 2,306 s each on 16 vCPUs (AMD EPYC, Intel Xeon).", "PBEsol single point, with a search for lower electronic states, in the DFT code (204 atoms): 368 s on 16 vCPUs (AMD EPYC).", "RPBE single point, with a search for lower electronic states, in the DFT code (204 atoms): 416 s on 16 vCPUs (Intel Xeon).", "r²SCAN relaxation, 7 runs (204 atoms): 33 to 61 s each on one H200."]}